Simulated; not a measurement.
{"formula": "K2PdSe10", "space_group": "Pbam", "property": "the gap and the moments in a hybrid functional", "method": {"name": "a hybrid functional, starting from the crystal as relaxed in r²SCAN+rVV10", "program": "dft", "settings": {"hybrid": "r2SCAN0"}, "run_in": "r²SCAN0", "as_run": ["The DFT code calculated the crystal as relaxed in r²SCAN+rVV10, with no atom moved, in r²SCAN0, which has 25% exact exchange at every range, with the rest of exchange and correlation from r²SCAN."], "in_general": "Bands and any moments are made self-consistent in the hybrid from the ground state's magnetic order, with atoms held and without spin–orbit coupling. The less a crystal screens, the more exact exchange it needs. In our tests against 125 nonmagnetic solids' measured gaps, HSE06 was mostly nearer where PBE0 gave under 5 eV, which averaged 0.5 too wide. PBE0 was nearer above. Beyond 6.5 eV both fell short. The DFT code gives the levels and the moments, and our own scripts find the band edges among them."}, "notes": ["The DFT code calculated the crystal as relaxed in r²SCAN+rVV10, with no atom moved, in r²SCAN0, which has 25% exact exchange at every range, with the rest of exchange and correlation from r²SCAN."], "values": {"band_gap_by_r²SCAN0_in_eV": 2.42}, "structure": {"cell": {"a": 8.32, "b": 16.477, "c": 10.994}, "sites": [["K", "4g", 0.2234, 0.1222, 0], ["K", "4h", 0.2428, 0.387, 0.5], ["Pd", "4e", 0, 0, 0.2513], ["Se", "4g", 0.1443, 0.409, 0], ["Se", "4h", 0.1758, 0.1779, 0.5], ["Se", "8i", 0.0337, 0.8535, 0.2315], ["Se", "8i", 0.1539, 0.6516, 0.3318], ["Se", "8i", 0.2011, 0.3238, 0.1673], ["Se", "8i", 0.2085, 0.5167, 0.2701]], "relaxed_in": "r²SCAN+rVV10", "starting_structure": "a measured one from the Crystallography Open Database"}, "notes_on_the_results": {"notes": ["Band gap (r²SCAN0): 2.42 eV, direct, at Γ. r²SCAN+rVV10's own gap is 1.00 eV, and direct."]}, "run_times": {"this_calculation": ["r²SCAN0 single point with band energies (52 atoms, 4 k-points, bands at 2 k-points): 2.0 min on 32 vCPUs (Intel Xeon)."]}}